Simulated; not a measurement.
{"formula": "KNaHfBr6", "space_group": "P-31c", "property": "effective masses", "method": {"name": "r²SCAN+rVV10 without spin–orbit coupling or phonons, as the bare bands' conductivity masses, averaged over each edge's carriers at 300 K", "program": "The DFT code and BoltzTraP2 26.3.1"}, "notes": ["A carrier's mass is the harmonic mean over directions.", "The distance to the next band is the least at one k-point, among the states within 0.1 eV of the edge.", "Coordinates of k are in the reciprocal axes of the conventional cell.", "The remaining notes are on the crystal's structure and ground state.", "The gap of a halide in r²SCAN+rVV10 is typically 25 to 35% too narrow, by our tests.", "With spin–orbit coupling a gap in r²SCAN+rVV10 is usually too narrow, so it needn't be nearer the real one than the gap without."], "caution": "Some of these results are doubtful; see the notes after them.", "structure": {"cell": {"a": 7.251, "c": 13.263}, "sites": [["K", "2b", 0, 0, 0], ["Na", "2c", "1/3", "2/3", 0.25], ["Hf", "2d", "2/3", "1/3", 0.25], ["Br", "12i", 0.0315, 0.3837, 0.635]], "relaxed_in": "r²SCAN+rVV10", "starting_structure": "a calculated one from the Alexandria database"}, "values": {"electron_mass_mₑ": 7.6, "electron_masses_by_direction_mₑ": {"in the ab plane": 6.2, "along c": 14}, "electron_density_of_states_mass_mₑ": 10, "effective_density_of_conduction_states_at_300_K_per_cm3": 8.3e+20, "conduction_bottom_at": "Γ", "distance_to_the_next_conduction_band_eV": 0.0, "hole_mass_mₑ": 7.0, "hole_masses_by_direction_mₑ": {"in the ab plane": 19, "along c": 3.1}, "hole_density_of_states_mass_mₑ": 15, "effective_density_of_valence_states_at_300_K_per_cm3": 1.5e+21, "valence_top_at": "near k = (0.28, 0.06, 0)", "distance_to_the_next_valence_band_eV": 0.0}, "ground_state": {"method": "r²SCAN+rVV10", "program": "dft", "energy_above_hull_meV_per_atom": 28, "magnetic_order": "none"}, "notes_on_the_results": {"notes": ["With spin–orbit coupling the valence top is at Γ, so the holes' masses may differ from these.", "A check of the slopes at some points suggests that the interpolation makes the holes about 13% too heavy."], "on_the_method": {"known_error": "We have no test on bands as narrow as its electrons' and holes', whose masses depend strongly on the functional, and whose real carriers often hop as small polarons."}}, "run_times": {"this_property": ["r²SCAN+rVV10 single point with band energies, 5 runs (18 atoms, 32 k-points): from 10 s (bands at 24 k-points) to 76 s (bands at 320 k-points) on 16 vCPUs, summing to 2.5 min.", "r²SCAN+rVV10 single point with band energies (18 atoms, 32 k-points, bands at 1 k-point): 9 s on 4 vCPUs (AMD EPYC).", "BoltzTraP2, band interpolation and Boltzmann transport (18 atoms, 17 bands, 218 irreducible k-points): 5 s on 4 vCPUs (Intel Xeon).", "Together these used 40 vCPU-minutes."]}}